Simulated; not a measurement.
{"formula": "Sr2GeO4", "space_group": "Pnma", "property": "orbital make-up of the electronic states", "method": {"name": "r²SCAN, with Löwdin's projections of the states", "program": "our DFT code", "known_error": "In our tests on 61 crystals, our DFT code and VASP agreed within 0.05 eV on a centre and 1 point on a share nine times in ten, but another choice of orbitals often changes a share by 10 to 60% of itself, and typically moves a centre by 0.1 eV, or by 0.3 for an early metal's d and 0.7 for a metal's p."}, "notes": ["Our DFT code projects the states on free atoms' orbitals, made orthogonal by Löwdin's method, and our own script averages over energy, so counts and shares are approximate.", "A shell's centre is the mean energy of the middle 80% of its filled states, over all its element's atoms, and its marks are the means around their 10% and 90% points. Its count includes its share of the bonds, so a formally empty shell has one too.", "What a shell has below the lowest energy that is counted, as in the 2s bands of N, O and F, is left out, so its count can be short.", "Energies are from the valence-band top, and states are counted down to −12 eV, or −17 for Ge 4s. A shell may have gaps between its marks, so its centre is a mean and needn't be a level. Weight in a distant band can pull a mark far out, and the centre too.", "The shares of the highest filled and the lowest empty state are means over any states that are degenerate with them. Those within 0.3 eV can differ, since a flatter band nearby can outweigh that state.", "The empty d shell of Sr is projected on for the shares, and not for the counts.", "The d shell of Sr is wide enough to take in part of the neighbours' states, so its weight in the filled states can be too high.", "The remaining notes are on the crystal's structure and ground state.", "The gap in r²SCAN is typically 20 to 30% too narrow, by our tests."], "caution": "Some of these results are doubtful; see the notes after them.", "values": {"filled_shells": {"Ge 4s": {"electrons_per_atom": 0.5, "centre_eV": -5.86, "lower_mark_eV": -7.6, "upper_mark_eV": -5.8}, "Ge 4p": {"electrons_per_atom": 1.0, "centre_eV": -3.11, "lower_mark_eV": -3.5, "upper_mark_eV": -2.4}, "O 2p": {"electrons_per_atom": 5.2, "centre_eV": -1.43, "lower_mark_eV": -3.8, "upper_mark_eV": -0.3}}, "shares_within_0.3_eV_of_the_valence_band_top_percent": {"O 2p": 96, "Sr 4d": 2, "the rest": 2}, "shares_within_0.3_eV_of_the_conduction_band_bottom_percent": {"O 2p": 10, "Sr 4d": 7, "Ge 4s": 5, "Ge 4p": 1, "the rest": 77}, "shares_of_the_highest_filled_state_percent": {"O 2p": 97, "Sr 4d": 1, "the rest": 2}, "shares_of_the_lowest_empty_state_percent": {"O 2p": 7, "Sr 4d": 6, "Ge 4s": 5, "Ge 4p": 1, "the rest": 81}}, "structure": {"cell": {"a": 7.181, "b": 5.753, "c": 10.102}, "sites": [["Sr", "4c", -0.0021, 0.25, 0.199], ["Sr", "4c", 0.1472, 0.25, 0.563], ["Ge", "4c", 0.2144, 0.25, 0.9216], ["O", "4c", 0.3214, 0.25, 0.0801], ["O", "4c", 0.4736, 0.25, 0.5676], ["O", "8d", 0.1971, 0.5004, 0.3452]], "relaxed_in": "r²SCAN", "starting_structure": "a guess, made by putting other elements into another crystal's structure, and relaxing or resizing it with learned potentials"}, "ground_state": {"method": "r²SCAN", "program": "our DFT code", "energy_above_hull_meV_per_atom": 23, "magnetic_order": "none"}, "notes_on_the_results": {"notes": ["The rest of the states lies in shells that aren't named, such as most elements' outer s, or in no orbital, as between the atoms. At the conduction-band bottom it is so large that the named shells are a poor description. Most metals' empty p shells aren't projected on, so their neighbours' counts and shares take in part of that weight.", "The remaining notes are on the crystal's structure and ground state.", "The crystal lies 23 meV per atom above another structure of this formula, one from the Materials Project in space group Pna2_1."]}, "run_times": {"this_property": ["Our DFT code, r²SCAN single point with density of states, 2 runs (28 atoms, 60 k-points, 480-point k-mesh for the density of states): 54 to 56 s each on 16 vCPUs (AMD EPYC).", "Of these, the runs added for the analysis of the shells (methods run: r²SCAN) used 15 vCPU-minutes.", "Of these, the runs added for the analysis of the band edges (methods run: r²SCAN) used 14 vCPU-minutes.", "A calculation may also rest on runs that weren't added for it."]}}